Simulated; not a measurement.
{"formula": "GdLuCu2O2Te2", "space_group": "P4mm", "property": "orbital make-up of the electronic states", "method": {"name": "r²SCAN, with Löwdin's projections of the states", "program": "our DFT code", "known_error": "In our tests on 61 crystals, our DFT code and VASP agreed within 0.05 eV on a centre and 1 point on a share nine times in ten, but another choice of orbitals often changes a share by 10 to 60% of itself, and typically moves a centre by 0.1 eV, or by 0.3 for an early metal's d and 0.7 for a metal's p."}, "notes": ["Our DFT code projects the states on free atoms' orbitals, made orthogonal by Löwdin's method, and our own script averages over energy, so counts and shares are approximate.", "A shell's centre is the mean energy of the middle 80% of its filled states, over all its element's atoms, and its marks are the means around their 10% and 90% points. Its count includes its share of the bonds, so a formally empty shell has one too.", "What a shell has below the lowest energy that is counted, as in the 2s bands of N, O and F, is left out, so its count can be short.", "r²SCAN puts Gd's filled 4f states about 3 eV too high, and its empty ones too low.", "Energies are from the valence-band top, and states are counted down to −12 eV, or −17 for Te 5s. A shell may have gaps between its marks, so its centre is a mean and needn't be a level. Weight in a distant band can pull a mark far out, and the centre too.", "The shares of the highest filled and the lowest empty state are means over any states that are degenerate with them. Those within 0.3 eV can differ, since a flatter band nearby can outweigh that state.", "The rest of the states lies in shells that aren't named, such as most elements' outer s, or in no orbital, as between the atoms. Most metals' empty p shells aren't projected on, so their neighbours' counts and shares take in part of that weight.", "The d shells of Gd and Lu are wide enough to take in part of the neighbours' states, so their weight in the filled states can be too high.", "r²SCAN puts Lu's filled 4f levels too high, so their centre is too shallow.", "The remaining notes are on the crystal's structure and ground state.", "The gap in r²SCAN is typically 20 to 30% too narrow, by our tests.", "With spin–orbit coupling a gap in r²SCAN is usually too narrow, so it needn't be nearer the real one than the gap without.", "r²SCAN can choose the wrong magnetic order, or give one to a crystal that really has none."], "structure": {"cell": {"a": 3.966, "c": 9.39}, "sites": [["Gd", "1a", 0, 0, 0], ["Lu", "1b", 0.5, 0.5, 0.2291], ["Cu", "2c", 0.5, 0, 0.6164], ["O", "2c", 0.5, 0, 0.1224], ["Te", "1a", 0, 0, 0.4299], ["Te", "1b", 0.5, 0.5, 0.8033]], "relaxed_in": "r²SCAN", "starting_structure": "a calculated one from the Open Quantum Materials Database"}, "values": {"filled_shells": {"Gd 5d": {"electrons_per_atom": 1.4, "centre_eV": -4.79, "lower_mark_eV": -6.8, "upper_mark_eV": -1.8}, "Gd 4f": {"electrons_per_atom": 7.1, "centre_eV": -5.27, "lower_mark_eV": -5.6, "upper_mark_eV": -4.7}, "Lu 5d": {"electrons_per_atom": 1.4, "centre_eV": -4.89, "lower_mark_eV": -7.6, "upper_mark_eV": -2.0}, "Lu 4f": {"electrons_per_atom": 14.0, "centre_eV": -5.14, "lower_mark_eV": -5.5, "upper_mark_eV": -4.8}, "Cu 3d": {"electrons_per_atom": 9.8, "centre_eV": -2.55, "lower_mark_eV": -3.9, "upper_mark_eV": -1.3}, "O 2p": {"electrons_per_atom": 4.9, "centre_eV": -4.79, "lower_mark_eV": -6.1, "upper_mark_eV": -3.4}, "Te 5s": {"electrons_per_atom": 1.7, "centre_eV": -11.94, "lower_mark_eV": -12.5, "upper_mark_eV": -8.6}, "Te 5p": {"electrons_per_atom": 4.8, "centre_eV": -3.44, "lower_mark_eV": -5.7, "upper_mark_eV": -0.8}}, "shares_within_0.3_eV_of_the_valence_band_top_percent": {"Te 5p": 60, "Cu 3d": 27, "Lu 5d": 4, "Gd 5d": 3, "O 2p": 2, "Gd 4f": 1, "the rest": 2}, "shares_within_0.3_eV_of_the_conduction_band_bottom_percent": {"Gd 4f": 79, "Gd 5d": 6, "Lu 5d": 4, "O 2p": 1, "Cu 3d": 1, "Te 5p": 1, "Te 5s": 1, "the rest": 8}, "shares_of_the_highest_filled_state_percent": {"Te 5p": 62, "Cu 3d": 26, "O 2p": 4, "Lu 5d": 4, "Gd 5d": 3, "the rest": 1}, "shares_of_the_lowest_empty_state_percent": {"Lu 5d": 40, "Gd 4f": 11, "O 2p": 6, "Cu 3d": 5, "Gd 5d": 4, "Te 5s": 3, "the rest": 30}}, "ground_state": {"method": "r²SCAN", "program": "our DFT code", "energy_above_hull_meV_per_atom": 52, "magnetic_order": "antiferromagnetic"}, "repeats": [{"of": "the analysis of the shells", "report": ["Our own script projected VASP's r²SCAN states of our DFT code's structure on free atoms' orbitals, made orthogonal by Löwdin's method, so counts and shares are approximate.", "Filled states per atom, of the shells that this analysis covers, with their centre, and in brackets their mean energies around the 10% and the 90% mark: Gd 5d, 1.4 electrons at −4.77 eV (−6.86 to −1.77); Gd 4f, 7.1 electrons at −5.43 eV (−5.74 to −4.87); Lu 5d, 1.3 electrons at −4.87 eV (−7.61 to −1.97); Lu 4f, 14.0 electrons at −5.20 eV (−5.51 to −4.82); Cu 3d, 9.8 electrons at −2.57 eV (−3.88 to −1.32); O 2p, 4.9 electrons at −4.77 eV (−6.11 to −3.39); Te 5s, 1.7 electrons at −11.94 eV (−12.49 to −8.62); Te 5p, 4.8 electrons at −3.44 eV (−5.71 to −0.82).", "Energies are from the valence-band top, and states are counted down to −12 eV, or −17 for Te 5s. A shell may have gaps between its marks, and a little weight in a distant band can pull either one far out. The d shells of Gd and Lu are wide enough to take in part of their neighbours' states, so their counts can be too high."]}, {"of": "the analysis of the band edges", "report": ["Our own script projected VASP's r²SCAN states of our DFT code's structure on free atoms' orbitals, made orthogonal by Löwdin's method, so counts and shares are approximate.", "States within 0.3 eV of the valence-band top: 60% Te 5p, 27% Cu 3d, 4% Lu 5d, 3% Gd 5d, 2% O 2p and 1% Gd 4f. The highest filled state itself is 62% Te 5p, 26% Cu 3d, 4% O 2p, 3% Lu 5d, 3% Gd 5d and 1% Gd 4f. The d shells of Gd and Lu are wide enough to take in part of their neighbours' states, so their shares can be too high.", "States within 0.3 eV of the conduction-band bottom: 89% Gd 4f, 3% Gd 5d, 2% Lu 5d, 1% Te 5p, 1% O 2p and 4% in other orbitals. The lowest empty state itself is 78% Gd 4f, 4% Gd 5d, 2% Te 5p, 1% Te 5s, 1% Cu 3d and 14% in other orbitals.", "The analysis covers only Gd 5d, Gd 4f, Lu 5d, Lu 4f, Cu 3d, O 2p, Te 5s and Te 5p, so any other shell, such as the s of Gd, Lu and Cu, counts among the other orbitals, however large its part."]}], "notes_on_the_results": {"notes": ["These states are calculated without spin–orbit coupling, which would split Gd 4f, Lu 4f and Te 5p."]}, "run_times": {"this_property": ["Our DFT code, r²SCAN single point with density of states (16 atoms, 75 k-points, 600-point k-mesh for the density of states, spin-polarised): 95 s on 16 vCPUs (AMD EPYC)."]}}